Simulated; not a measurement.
{"step": "MoO2I2* → MoOI2* + O*", "face": "Mo₅Si₃(110)", "about": "Part of a network of reactions for the thermal atomic layer deposition of Mo5Si3 on itself. The slab was cut from the crystal at rev-vdW-DF2's lattice (a = 9.661, c = 4.905 Å), and is 6.8 Å thick, with its lowest 39% of atoms held and Si outermost. In rev-vdW-DF2 it had the lowest surface energy of 18 endings of 3 low-index faces that aren't polar, each in its smallest cell, at chemical potentials midway between those of the film's equilibria with its two neighbouring solids. In rev-vdW-DF2's tests of this slab with Cl, CO and an adatom, a finer k-mesh than the energies' moved an energy of adsorption by up to 0.01 eV (0.7%), a wider cell (where the site was the same) by 0.010 eV (0.5%), and more held layers by 0.11 eV (5.8%), where the percentages are of those energies' mean size.", "method": "Plane-wave PAW DFT in our DFT code. rev-vdW-DF2 made the structures and vibrations, from starts that learned potentials proposed, and r²SCAN+rVV10, optB88-vdW and RPBE are single points on those structures. optB88-vdW is close kin to rev-vdW-DF2, so their agreement shows little, and RPBE has no dispersion, so it binds large fragments too weakly. A star marks what is adsorbed. Each fragment is alone in its cell on a clean face, where a film that grows is crowded and rough. Energies are electronic, with no zero-point energy unless they say so. The slab is Mo30Si24, with its lowest 21 atoms held, in a cell of 1.01 nm² by 22.5 Å, with a dipole correction. Its k-mesh is 2×2 shifted for structures and 3×3 for energies, which are extrapolated from a Gaussian smearing of 0.2 eV. Each energy had a search for lower electronic states. rev-vdW-DF2's also tested for a magnet, and the other methods have spin only where it found one. Wavenumbers are with the slab held still, so by the reduced mass the stretch of a bond to one of its atoms is too low, by up to about half where that atom is much the lighter. Reactants and products are each at their lowest found, and apart, from runs that aren't among those timed here. For a metal complex that any cycle doses, a whole silane, H2, O2, O3 and N2O, that is only among the forms in which it lands from the gas. Free molecules and solids were relaxed in rev-vdW-DF2 too, in cells and meshes of their own, and each method has one cutoff for them and the slab. Atoms count as bonded within 1.22 times the sum of their covalent radii plus 0.1 Å, and hollows of different stacking aren't told apart.", "search": "The learned potential PET-MAD began 18 scans and 40 guesses with the bonds half made, and refined the lowest, which it also tried at 24 other places. Another learned potential climbed from 32 copies of the lowest tops. DFT tried 3 of the lowest paths, and a lower one may exist. Moves between sites and conformers are taken to be faster than the step. One calculator jumped between all these structures, which is the likely cause of any warning on its trajectory's energy.", "known_errors": ["Against 15 barriers of small molecules on Ru, Rh, Ir and NiAl, derived from measurements (three are those of functionals that match molecular beams, one of them RPBE), the mean absolute error was 0.41 eV (46% of the mean size) in rev-vdW-DF2, 0.50 (55%) in r²SCAN+rVV10, 0.35 (39%) in optB88-vdW and 0.16 (18%) in RPBE. On average rev-vdW-DF2 put the 7 from the gas 0.56 eV (77%) too low, the 5 splittings on the surface 0.29 eV (31%) too low and the 3 recombinations 0.28 eV (22%) too high. In rev-vdW-DF2, 29 differences between them of over 0.2 eV (0.87 on average) were 58% off, and 86% had the right sign. So rev-vdW-DF2 missed our pass mark (0.2 eV and 25%, with differences under 50% off and 85% right in sign). RPBE met it. Trends between faces are barely tested. No measured case had a halogen, a precursor or a large ligand, or was on Mo or a silicide.", "In all 26 whole reactions that were checked against tabulated enthalpies (of metal halides, carbonyls and RuO₄), all four methods put the way from the gaseous precursor to the film too far uphill, by a mean 1.6 to 1.9 eV a molecule (47% to 57% of the mean size). Their spread doesn't show this error, and how it's shared among the steps is unknown.", "A random 162 steps were searched again on PET-MAD alone, about three times as hard and from another seed. In rev-vdW-DF2 its top was over 0.1 eV lower (about 14% of a typical barrier) in 24, and that much higher in 11. Only 10 of the lower ones were converged saddles that lead to the products, and those were at most 0.5 eV lower.", "As a test of the program alone, VASP made r²SCAN+rVV10 single points on the same structures for 1099 steps of smaller fragments without spin. Its barriers differed from our DFT code's by a mean 0.004 eV (0.6% of their mean size), and by at most 0.03."], "outcome": "The top is a saddle that was converged on DFT's forces, with a negative curvature along its mode. DFT relaxations from its two sides gave the structures before and after it. Those could stop at 0.05 eV/Å, so either may be a shelf and no true minimum.", "top_above_the_reactants_eV": {"rev-vdW-DF2": 0.31, "r²SCAN+rVV10": 0.28, "optB88-vdW": 0.38, "RPBE": 0.48, "range": "0.20 eV, 55% of their mean size (0.10 eV without RPBE)"}, "top_above_the_free_molecule_eV": {"rev-vdW-DF2": -3.13, "r²SCAN+rVV10": -3.46, "optB88-vdW": -2.98, "RPBE": -1.02, "range": "2.44 eV, 92% of their mean size (0.48 eV without RPBE)", "signs": "agree"}, "reaction_energy_eV": {"rev-vdW-DF2": -1.1, "r²SCAN+rVV10": -1.23, "optB88-vdW": -1.03, "RPBE": -0.91, "range": "0.32 eV, 30% of their mean size (0.20 eV without RPBE)", "signs": "agree"}, "rates": {"about": "By transition-state theory, at kT/h over the highest in free energy of the top and the two sides, with no tunnelling, diffusion or count of equivalent paths. Where two fragments meet, a constant is per site, and is to be multiplied by both coverages. The adsorbate's atoms vibrate harmonically on a rigid slab, with imaginary modes and those under 50 cm⁻¹ raised to that, which understates the entropy of what is loosely bound.", "°C": [200, 300, 400], "forward": {"rev-vdW-DF2_zero_point_change_to_the_top_eV": -0.01, "rev-vdW-DF2_prefactor_over_the_top_at_300_°C_per_s": "1.9e+12", "log10_rate_constant_per_s": {"rev-vdW-DF2": [9.0, 9.6, 10.0], "r²SCAN+rVV10": [9.3, 9.9, 10.2], "optB88-vdW": [8.3, 9.0, 9.5], "RPBE": [7.2, 8.1, 8.8], "range": [2.1, 1.8, 1.4], "range_without_RPBE": [1.0, 0.9, 0.7]}}, "backward": {"rev-vdW-DF2_zero_point_change_to_the_top_eV": -0.02, "rev-vdW-DF2_prefactor_over_the_top_at_300_°C_per_s": "8.5e+12", "log10_rate_constant_per_s": {"rev-vdW-DF2": [-1.8, 0.8, 2.6], "r²SCAN+rVV10": [-3.0, -0.2, 1.8], "optB88-vdW": [-1.8, 0.8, 2.6], "RPBE": [-1.7, 0.9, 2.7], "range": [1.3, 1.1, 0.9], "range_without_RPBE": [1.2, 1.0, 0.8]}}, "from_the_gas": {"about": "Of an ideal gas that is trapped at every collision, and then either leaves or takes this step, on 15 sites a nm².", "collisions_per_site_and_s_at_10_Pa": [4100.0, 3800.0, 3500.0], "log10_chance_per_collision": {"rev-vdW-DF2": [0.0, 0.0, 0.0], "r²SCAN+rVV10": [0.0, 0.0, 0.0], "optB88-vdW": [0.0, 0.0, 0.0], "RPBE": [0.0, 0.0, 0.0], "range": [0.0, 0.0, 0.0], "range_without_RPBE": [0.0, 0.0, 0.0]}}}, "in_rev-vdW-DF2": {"apart": {"MoO2I2*": "Mo to 3 Mo and 3 Si; I to 2 Mo; O to 1 Si; O to 2 Mo", "MoOI2*": "Mo to 3 Mo and 3 Si; I to 2 Mo (×2); O to 1 Si", "O*": "O to 2 Mo and 1 Si"}, "along_the_path": {"before": {"eV_against_the_top_on_the_structures_mesh": -0.32, "parting_Mo1–O5_Å": 2.03, "bonded": "Mo to 3 Mo and 3 Si; I to 2 Mo (×2); O to 1 Si (×2)"}, "top": {"eV_against_the_top_on_the_structures_mesh": 0.0, "parting_Mo1–O5_Å": 2.39, "bonded": "Mo to 3 Mo and 3 Si; I to 2 Mo (×2); O to 1 Si; O to 2 Si"}, "after": {"eV_against_the_top_on_the_structures_mesh": -0.87, "parting_Mo1–O5_Å": 3.52, "bonded": "Mo to 3 Mo and 3 Si; I to 2 Mo (×2); O to 1 Si; O to 2 Si"}}, "at_the_top": {"bonds_to_the_slab_Å": {"Mo1–Si(s)": [2.47, 2.6, 2.64], "Mo1–Mo(s)": [2.7, 2.96, 3.19], "I2–Mo(s)": [2.81, 2.88], "I3–Mo(s)": [2.84, 2.87], "O4–Si(s)": [1.67], "O5–Si(s)": [1.65, 2.19]}, "own_bonds_Å": {"Mo1–I2": 2.88, "Mo1–I3": 2.79, "Mo1–O4": 2.01, "Mo1–O5": 2.39}, "bader_charge_e": -2.5, "bader_charges_e": {"Mo1": 0.8, "I2": -0.28, "I3": -0.29, "O4": -1.32, "O5": -1.41}, "work_function_eV": {"clean": 4.92, "with_it": 4.76}, "d_band_centre_of_the_bonded_atoms_when_clean_eV": -0.34, "largest_move_of_a_slab_atom_Å": 0.48, "wavenumbers_cm-1": "204i 62 72 86 96 114 120 160 174 201 219 270 450 643 685", "structure_Å": "Mo1 0.00 0.00 0.74; I2 0.63 -2.68 1.56; I3 -2.66 0.26 1.55; O4 1.78 0.32 1.61; O5 -0.14 2.30 1.37; Mo(s) 0.65 0.49 -1.84; Si(s) -1.02 -1.38 -1.04; Mo(s) -1.99 1.37 -0.98; Mo(s) 1.78 -2.06 -0.92; Si(s) 2.51 0.54 0.12; Si(s) 0.80 2.37 0.02; Mo(s) -0.09 -4.03 -0.88; Mo(s) -3.72 -0.65 -0.96; Si(s) -1.36 3.60 0.09"}}, "doubts": ["Some of these results are doubtful; see the notes after them."], "notes_on_the_results": {"doubts": ["On PET-MAD the molecule broke as it landed in 66 of 112 tries, so it probably also has a faster way to split than this one."]}, "run_times": ["a search for a fragment's poses with the learned potential PET-MAD (59 atoms): 1,009 s on 16 vCPUs (AMD EPYC).", "a search for a step's saddles with the learned potential PET-MAD (59 atoms): 555 s on 16 vCPUs (Intel Xeon).", "rev-vdW-DF2 search for a saddle and its ends in our DFT code, with the learned potential PET-MAD choosing the steps, 2 runs (59 atoms): 208 to 494 s each on 16 vCPUs (AMD EPYC, Intel Xeon).", "rev-vdW-DF2 relaxation of a slab in our DFT code (54 atoms): 20 s on 16 vCPUs (AMD EPYC).", "rev-vdW-DF2 single point on a slab in our DFT code, with a search for lower electronic states, 3 runs (54 to 59 atoms): 14 to 199 s each on 16 vCPUs (AMD EPYC, Intel Xeon).", "r²SCAN+rVV10 single point on a slab in our DFT code, with a search for lower electronic states, 2 runs (54 to 59 atoms): 105 to 278 s each on 16 vCPUs (Intel Xeon).", "optB88-vdW single point on a slab in our DFT code, with a search for lower electronic states, 2 runs (54 to 59 atoms): 19 to 63 s each on 16 vCPUs (AMD EPYC, Intel Xeon).", "RPBE single point on a slab in our DFT code, with a search for lower electronic states, 2 runs (54 to 59 atoms): 16 to 25 s each on 16 vCPUs (AMD EPYC).", "searches for saddles and their ends with a learned potential, and not DFT (59 atoms): 25 s on one shared H100.", "rev-vdW-DF2 force constants of an adsorbate by finite differences in our DFT code (59 atoms): 871 s on 16 vCPUs (Intel Xeon)."]}